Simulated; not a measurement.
{"formula": "AcCl3", "space_group": "P6_3/m", "property": "point defect", "of": {"defect": "Se on Cl's site"}, "method": {"name": "HSE06 supercell at one k-point, with the atoms held where r²SCAN+rVV10 left them after a search in PBEsol, and corrected for its size", "program": "VASP 6.6.1, with our DFT code for the band gap and the permittivities, and pydefect 0.10.1 for the correction", "known_error": "Only two deep acceptors' levels were checked, which were 0.06 and 0.13 eV deeper than measured."}, "notes": ["Charges from +3 to −1 were calculated, in a supercell of 48 atoms whose images lie 11.9 Å apart. There, at one mean-value k-point, away from Γ, VASP relaxed 15 defect structures with PBEsol, and then, with r²SCAN+rVV10, the best at each charge that the defect held. A relaxation stops, often at its first step in the second functional, once it is predicted to gain under 4 meV more in the first or 8 meV in the second, and that gain is counted. One that runs out of steps may have up to 50 meV left. The size correction (after Kumagai and Oba) uses a static permittivity of 7.0 to 9.3 by axis.", "The remaining notes are on the crystal's structure and ground state.", "The gap of a halide in r²SCAN+rVV10 is typically 25 to 35% too narrow, by our tests."], "caution": "Some of these results are doubtful; see the notes after them.", "values": {"host_band_gap_eV": 6.37, "stable_charges": [3, 2, 1, 0, -1], "further_charges_may_be_stable": true, "transition_levels": [{"charges": "+3/+2", "above_valence_band_eV": 1.15, "below_conduction_band_eV": 5.22}, {"charges": "+2/+1", "above_valence_band_eV": 1.36, "below_conduction_band_eV": 5.01}, {"charges": "+1/0", "above_valence_band_eV": 2.05, "below_conduction_band_eV": 4.32}, {"charges": "0/-1", "above_valence_band_eV": 2.77, "below_conduction_band_eV": 3.6}]}, "structure": {"cell": {"a": 7.615, "c": 4.553}, "sites": [["Ac", "2c", "1/3", "2/3", 0.25], ["Cl", "6h", 0.3861, 0.0867, 0.25]], "relaxed_in": "r²SCAN+rVV10", "starting_structure": "a measured one from the Crystallography Open Database"}, "ground_state": {"method": "r²SCAN+rVV10", "program": "our DFT code", "energy_above_hull_meV_per_atom": 0, "magnetic_order": "none"}, "notes_on_the_results": {"notes": ["VASP then ran HSE06 on five of the defect's structures and on the perfect cell, with the atoms held. Those are the states that were stable in r²SCAN or might become so, and the hybrid hasn't tested any other charge. The valence-band top is the perfect cell's highest level, moved by r²SCAN's step from its k-point to the true top, and the gap of 6.4 eV is HSE06's by our DFT code. These values leave out spin–orbit coupling, which narrows the ground state's gap by 0.05 eV.", "As the Fermi level rises through the gap, the defect's charge goes from +3 to +2, then +1, then 0, then −1. (+3/+2) lies 1.15 eV above the valence-band top and 5.22 eV below the conduction-band bottom. (+2/+1) lies 1.36 eV above the valence-band top and 5.01 eV below the conduction-band bottom. (+1/0) lies 2.05 eV above the valence-band top and 4.32 eV below the conduction-band bottom. (0/−1) lies 2.77 eV above the valence-band top and 3.60 eV below the conduction-band bottom.", "Counting from the valence-band top, the study from r²SCAN+rVV10's energies, in the same gap, has (+3/+2) at 1.07 eV; (+2/+1) at 1.49 eV; (+1/0) at 1.88 eV; (0/−1) at 2.76 eV.", "At a charge of −1, it has 3 Ac at 3.00 Å and 8 Cl at 3.50 to 3.70 Å, where Cl had 3 Ac at 3.02 to 3.04 Å and 8 Cl at 3.50 Å. At a charge of 0, with one unpaired electron and 85% of the atoms' spin on one Se, it has 3 Ac at 3.12 Å and 8 Cl at 3.42 to 3.61 Å, where Cl had 3 Ac at 3.02 to 3.04 Å and 8 Cl at 3.50 Å. At a charge of +1, it has 5 Cl at 2.25 to 3.55 Å and 1 Ac at 3.15 Å, where Cl had 3 Ac at 3.02 to 3.04 Å and 8 Cl at 3.50 Å (of which 2 Ac are now 3.24 to 3.40 Å away and 3 Cl are now 3.74 to 3.80 Å away), and lies 0.5 Å off the site, and one Cl atom has moved 0.9 Å towards the defect's site. At a charge of +2, with one unpaired electron and 77% of the atoms' spin on one Se, it has 4 Cl at 2.34 to 3.30 Å, where Cl had 3 Ac at 3.02 to 3.04 Å and 8 Cl at 3.50 Å (of which 3 Ac are now 3.50 to 4.37 Å away and 4 Cl are now 3.98 to 4.78 Å away), and lies 1.4 Å off the site, and one Cl atom has moved 1.4 Å towards the defect's site. At a charge of +3, it has 4 Cl at 2.29 to 2.83 Å, where Cl had 3 Ac at 3.02 to 3.04 Å and 8 Cl at 3.50 Å (of which 3 Ac are now 3.75 to 4.31 Å away and 4 Cl are now 4.10 to 4.90 Å away), and lies 1.4 Å off the site, and 2 Cl atoms have moved 1.1 Å towards the defect's site.", "At a charge of +3 at least one starting structure didn't settle, or rearranged the whole cell, and is left out.", "No charge more positive than +3 was calculated, though it may reach one, so a level may be missing. Only the nearest neighbours are listed, so longer bonds may be left out.", "The charge +2 is stable by only 0.11 eV, which is within this method's error, so it may not be stable at all. HSE06 often makes so wide a gap too narrow, by a few tenths of an eV or, in the widest, by over 2 eV, so levels may lie further from one edge or both than is given, and one just inside the true gap may be missed.", "The remaining notes are on the crystal's structure and ground state.", "Learned potentials relaxed some other structures of this formula and put them higher, and DFT didn't calculate them, so one may still be lower."]}, "run_times": {"this_property": ["Our DFT code, r²SCAN single point, 2 runs (8 atoms): 4 s (45 k-points) and 9 s (200 k-points) on 4 vCPUs (AMD EPYC).", "Our DFT code, r²SCAN single point with band energies, 3 runs (8 atoms): from 4 s (45 k-points, bands at 11 k-points) to 10 s (112 k-points, bands at 4 k-points) on 4 vCPUs (AMD EPYC), summing to 23 s.", "Our DFT code, HSE06 single point with band energies (8 atoms, 36 k-points, bands at 1 k-point): 40 s on 16 vCPUs (AMD EPYC).", "Our DFT code, r²SCAN DFPT Γ-point phonons, permittivity and Born charges with their ground state (8 atoms, 45 k-points, 96-point k-mesh for the field's response in a reduced basis, 640-point k-mesh for the sum of the electric susceptibility): 2.0 min on 16 vCPUs (AMD EPYC).", "pydefect, finite-size charge corrections, 20 runs: 2 to 4 s each on 4 vCPUs (Intel Xeon), summing to 47 s.", "Its runs, timed or not, include those on the perfect crystal, and the semilocal search for the defect's structures."]}}